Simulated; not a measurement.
{"formula": "AsP5", "space_group": "Cm", "property": "Pockels effect", "method": {"name": "r²SCAN perturbation theory for χ⁽²⁾, the Raman tensors and the Born charges, and r²SCAN+rVV10 finite displacements for the vibrations at Γ, in a clamped cell at 0 K and at low optical frequency", "program": "The DFT code, with our own scripts for combining those by Veithen, Gonze and Ghosez's formula", "known_error": "The error of these figures isn't known, since our tests against measurement counted no such run."}, "caution": "Some of these results are doubtful; see the notes after them.", "structure": {"cell": {"a": 10.765, "b": 3.351, "c": 8.118, "beta": 121.87}, "sites": [["As", "2a", 0, 0, 0], ["P", "2a", 0.0369, 0, 0.4886], ["P", "2a", 0.2589, 0, 0.1387], ["P", "2a", 0.4263, 0, 0.7675], ["P", "2a", 0.6025, 0, 0.701], ["P", "2a", 0.7919, 0, 0.3449]], "relaxed_in": "r²SCAN+rVV10", "starting_structure": "a calculated one from the Alexandria database"}, "values": {"largest_r_pm_per_V": null, "largest_n3r_pm_per_V": null, "largest_n3r_over_the_permittivity_along_the_field_pm_per_V": null}, "ground_state": {"method": "r²SCAN+rVV10", "program": "dft", "energy_above_hull_meV_per_atom": 30, "magnetic_order": "none"}, "notes_on_the_results": {"notes": ["This run failed a check, so its figures are only in these notes, as calculated, and aren't given as values. In r²SCAN+rVV10 the least direct gap is only 0.40 eV, under our limit of 0.7 eV, below which a response of third order depends strongly on the gap, and may not be converged.", "The electrons' response keeps r²SCAN's own gap, which is about 0.8 eV on its k-mesh, though a mesh can miss the band edges. The cell is clamped, as above its acoustic resonances, so the part that a piezoelectric strain adds is left out.", "r in pm/V, with its electrons' and its ions' parts in brackets, and x along a, y along b and z normal to both: r₁₃ = +14.7 (+13.1, +1.59), r₃₃ = +11.8 (+11.2, +0.61), r₅₃ = −8.84 (−8.74, −0.10), r₅₁ = +8.22 (+8.24, −0.02), r₂₃ = +5.33 (+5.13, +0.20), r₄₂ = +4.62 (+4.65, −0.03), and the other independent entries are smaller.", "The largest coefficient for any polarisation of the light and direction of the field is 25.3 pm/V, for light polarised at θ = 48° from z and φ = 180° from x, and a field at θ = 29° from z and φ = 180° from x. The clamped permittivity along that field is 12.0.", "Of that coefficient, taken as positive, the electrons give +24.6 pm/V and the ions +0.75. The ions' largest parts come from the vibrations at 134 cm⁻¹ (+0.69 pm/V, with its kinetic energy 66% on P and 34% on As), 87 cm⁻¹ (−0.28 pm/V, with 87% on P and 13% on As) and 325 cm⁻¹ (+0.21 pm/V, with 77% on P and 23% on As).", "The electrons' refractive index n at low frequency is 2.972 for light polarised at θ = 76° from z and φ = 180° from x; 3.546 along b; 3.760 at θ = 14° from z and φ = 0° from x (x lies along a, and z is normal to a and b). A field E changes the refractive index n by −n³rE/2.", "The product n³r reaches 843 pm/V, for light polarised at θ = 27° from z and φ = 180° from x, and a field at θ = 29° from z and φ = 180° from x. There n is 3.358 and r is 22.3 pm/V, of which the electrons give +22.1 pm/V and the ions +0.20. The ions' largest parts come from the vibrations at 87 cm⁻¹ (−0.59 pm/V, with its kinetic energy 87% on P and 13% on As) and 134 cm⁻¹ (+0.58 pm/V, with 66% on P and 34% on As).", "The ratio of n³r to the clamped permittivity along the field reaches 76.7 pm/V, for light polarised at θ = 28° from z and φ = 180° from x, and a field at θ = 50° from z and φ = 180° from x. There n is 3.342, the clamped permittivity is 10.2, and r is 21.0 pm/V, of which the electrons give +21.3 pm/V and the ions −0.34. The ions' largest parts come from the vibrations at 87 cm⁻¹ (−0.80 pm/V, with its kinetic energy 87% on P and 13% on As) and 134 cm⁻¹ (+0.36 pm/V, with 66% on P and 34% on As).", "The remaining notes are on the crystal's structure and ground state.", "In r²SCAN+rVV10, a gap as narrow as this crystal's is often half the real one, or less."]}, "run_times": {"this_property": ["r²SCAN DFPT Raman tensors and χ⁽²⁾ with their ground state (6 atoms, 147 k-points, 720-point k-mesh for the density and further k-points of its own for the field's response): 13 min on 16 vCPUs (Intel Xeon).", "r²SCAN+rVV10 finite-difference Γ-point phonons with their ground state (6 atoms, 300 k-points): 1.7 min on 16 vCPUs (Intel Xeon).", "r²SCAN DFPT permittivity and Born charges with their ground state (6 atoms, 300 k-points, further k-points of its own for the field's response): 51 s on 16 vCPUs (AMD EPYC).", "Together these used 4.2 vCPU-hours."]}}